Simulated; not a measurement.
{"formula": "SeS", "space_group": "P1", "property": "Seebeck coefficient against doping and temperature", "of": {"carriers": "electrons"}, "method": {"name": "Boltzmann equation at a constant relaxation time, on r²SCAN's bands with spin–orbit coupling and without rVV10", "program": "The DFT code and BoltzTraP2 26.3.1", "known_error": "In our only tests with gaps over 1 eV in r²SCAN, on three oxides and TiCoSb, whose gaps reach 2.2 eV, it fell short of all 14 measured coefficients, typically by a third. Our checks add no k-points between the lines that a note describes, so a value can occasionally be off by several times what they show, above all where many bands cross near an edge, as in a supercell."}, "notes": ["Each mass is that of one parabolic band with as many electrons and the same conductivity or Seebeck coefficient.", "The values without an axis are for grains of all orientations side by side. In so low a symmetry the axes are the conductivity's principal ones, which are found anew at each doping and temperature.", "While one sign of carrier conducts, the coefficient depends on how the relaxation time changes with energy, and not on its length. The second set of values has scattering in proportion to the density of states, which in doped crystals missed measurements by more, nearly always falling short, and sometimes had the wrong sign.", "Doping only moves the Fermi level in the static crystal's bands, which is crude at 10²¹ per cm³. Phonon drag and polarons are left out, and whether the crystal can be so doped or so heated isn't calculated.", "The remaining notes are on the crystal's structure and ground state.", "The gap in r²SCAN+rVV10 is typically 20 to 30% too narrow, by our tests."], "values": {"net_doping_per_cm3": [1e+18, 1e+19, 1e+20, 1e+21], "seebeck_coefficient_microvolt_per_K": {"300 K": [-560, -363, -180, -70], "600 K": [-673, -475, -283, -131], "900 K": [-742, -544, -349, -173]}, "seebeck_coefficient_with_scattering_by_density_of_states_microvolt_per_K": {"300 K": [-490, -294, -119, -10], "600 K": [-586, -388, -197, -46], "900 K": [-649, -452, -257, -89]}, "seebeck_coefficient_by_axis_microvolt_per_K": {"best conducting": {"300 K": [-575, -378, -190, -75], "600 K": [-686, -488, -295, -140], "900 K": [-753, -556, -360, -181]}, "second": {"300 K": [-542, -346, -166, -65], "600 K": [-656, -458, -268, -118], "900 K": [-725, -527, -332, -159]}, "third": {"300 K": [-553, -356, -174, -61], "600 K": [-662, -464, -273, -119], "900 K": [-732, -535, -340, -167]}}, "conductivity_over_relaxation_time_1e18_per_ohm_m_s": {"300 K": [0.032, 0.32, 3.2, 26], "600 K": [0.028, 0.28, 2.8, 23], "900 K": [0.024, 0.24, 2.3, 20]}, "conductivity_over_relaxation_time_by_axis_1e18_per_ohm_m_s": {"best conducting": {"300 K": [0.045, 0.46, 4.8, 44], "600 K": [0.045, 0.45, 4.5, 40], "900 K": [0.04, 0.4, 4.0, 36]}, "second": {"300 K": [0.033, 0.33, 3.0, 21], "600 K": [0.026, 0.25, 2.4, 19], "900 K": [0.02, 0.2, 1.9, 16]}, "third": {"300 K": [0.017, 0.17, 1.7, 12], "600 K": [0.014, 0.14, 1.4, 11], "900 K": [0.011, 0.11, 1.1, 9.2]}}, "undoped_seebeck_coefficient_microvolt_per_K": {"900 K": 212}, "undoped_seebeck_coefficient_with_scattering_by_density_of_states_microvolt_per_K": {"900 K": 232}, "undoped_seebeck_coefficient_by_axis_microvolt_per_K": {"best conducting": {"900 K": 135}, "second": {"900 K": 273}, "third": {"900 K": 330}}, "undoped_conductivity_over_relaxation_time_1e18_per_ohm_m_s": {"900 K": 0.00085}, "undoped_conductivity_over_relaxation_time_by_axis_1e18_per_ohm_m_s": {"best conducting": {"900 K": 0.0013}, "second": {"900 K": 0.00075}, "third": {"900 K": 0.00047}}, "undoped_carriers_of_each_sign_per_cm3": {"900 K": 1.4e+16}, "fermi_level_above_the_conduction_band_bottom_eV": {"300 K": [-0.1, -0.03, 0.04, 0.18], "600 K": [-0.26, -0.14, -0.02, 0.15], "900 K": [-0.46, -0.28, -0.1, 0.11]}, "conductivity_mass_in_electron_masses": {"300 K": [0.89, 0.89, 0.89, 1.1], "600 K": [1.0, 1.0, 1.0, 1.2], "900 K": [1.2, 1.2, 1.2, 1.4]}, "seebeck_mass_in_electron_masses": {"300 K": [1.7, 1.7, 1.7, 2.4], "600 K": [2.0, 2.0, 2.1, 2.5], "900 K": [2.3, 2.3, 2.3, 2.5]}, "highest_power_factor_over_relaxation_time_1e10_W_per_m_K2_s": {"300 K": 13, "600 K": 40, "900 K": 61}, "doping_at_that_power_factor_per_cm3": {"300 K": 1e+21, "600 K": 1e+21, "900 K": 1e+21}, "seebeck_coefficient_at_that_power_factor_microvolt_per_K": {"300 K": -70, "600 K": -131, "900 K": -173}, "with_a_coefficient_of_at_least_100_microvolt_per_K": {"highest_power_factor_over_relaxation_time_1e10_W_per_m_K2_s": {"300 K": 12}, "doping_at_that_power_factor_per_cm3": {"300 K": 4e+20}, "seebeck_coefficient_at_that_power_factor_microvolt_per_K": {"300 K": -101}}, "gap_of_these_bands_eV": 1.58}, "structure": {"cell": {"a": 4.273, "b": 4.34, "c": 9.434, "alpha": 89.98, "beta": 90.27, "gamma": 118.15}, "sites": [["Se", "1a", 0, 0, 0], ["Se", "1a", 0.0042, 0.0058, 0.5108], ["Se", "1a", 0.7728, 0.2282, 0.1783], ["S", "1a", 0.5772, 0.8123, 0.8314], ["S", "1a", 0.5829, 0.811, 0.3437], ["S", "1a", 0.7697, 0.1977, 0.6795]], "relaxed_in": "r²SCAN+rVV10", "starting_structure": "a guess, made by putting other elements into another crystal's structure, and relaxing or resizing it with learned potentials"}, "ground_state": {"method": "r²SCAN+rVV10", "program": "dft", "energy_above_hull_meV_per_atom": 42, "magnetic_order": "none"}, "notes_on_the_results": {"notes": ["The bands have a gap of 1.58 eV, against a gap of 1.61 eV without spin–orbit coupling.", "Within 0.3 eV of their bottom, the conduction bands have minima at Γ (one valley), at a point near k = (0.33, 0.33, 0) (2 valleys, 0.02 eV higher) and at Γ (one valley, 0.14 eV higher). Here k is in the reciprocal axes of the conventional cell. Valleys with a barrier of under 15 meV between them count as one. Where two bands cross, the interpolation can make the crossing look like a valley.", "The sums count the calculated bands' states within 1.2 eV of the band edges, with BoltzTraP2's limit on the Fermi function's argument (fd._FD_XMAX) set to 60. For the second set, our script finds the mean squared velocity at each energy in bins of 0.005 meV, on up to eight randomly shifted k-meshes.", "BoltzTraP2 interpolated the bands from 4,756 k-points that symmetry leaves distinct, and misses further points near the edges by about 1 meV. The crystal's lattice planes lie up to 9.4 Å apart, so each k-point near a band edge was put on a line of 16 across the zone, at right angles to those planes. As a check, the sums were repeated with lines of half as many, and with a Fourier series that is smoother from one line to the next, each time with other random shifts. That changes the given tables of Seebeck coefficients and conductivities by 1% or less, with a coefficient's size taken as at least 86 μV/K and at most 500.", "The undoped values hang on the gap, and the coefficient above all on the assumption that electrons and holes have the same relaxation time. At 900 K they hold only for a perfect crystal, since a real one's defects can outnumber so few carriers. At 300 and 600 K so few carriers cross the gap that they aren't given.", "The highest power factor is sought among the dopings of 10¹⁷ to 10²¹ per cm³ that give the coefficient the carriers' own sign, and leave the Fermi level within 0.5 eV of the gap. At 300, 600 and 900 K it is still rising at one of those limits. At 300 K its coefficient is under 100 μV/K in size, so the carriers' own conduction of heat would leave a poor thermoelectric."]}, "run_times": {"this_property": ["r²SCAN single point, 2 runs (6 atoms): 10 s (60 k-points) and 21 s (252 k-points) on 4 vCPUs (AMD EPYC).", "r²SCAN single point with band energies, 5 runs (6 atoms, 60 k-points): from 11 s (bands at 15 k-points) to 26 s (bands at 205 k-points) on 4 vCPUs (AMD EPYC), summing to 83 s.", "r²SCAN+SOC single point with band energies, 3 runs (6 atoms, 60 k-points): from 23 s (bands at 269 k-points) to 31 s (bands at 304 k-points) on 16 vCPUs (AMD EPYC), summing to 78 s.", "r²SCAN+SOC single point with band energies, 17 runs (6 atoms, 60 k-points): from 93 s to 5.9 min (both of those: bands at 241 k-points) on 4 vCPUs (Intel Xeon), summing to 59 min.", "BoltzTraP2, band interpolation and Boltzmann transport, 2 runs (6 atoms, 18 bands, 4,756 irreducible k-points): 2.9 to 4.8 min each on 16 vCPUs.", "BoltzTraP2, band interpolation and Boltzmann transport (6 atoms, 18 bands, 2,380 irreducible k-points): 92 s on 4 vCPUs (AMD EPYC).", "BoltzTraP2, band interpolation and search for valleys (6 atoms, 18 bands, 660 irreducible k-points): 10 s on 4 vCPUs (AMD EPYC).", "Together these used 6.6 vCPU-hours."]}}